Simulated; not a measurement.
{"formula": "CaGa6", "space_group": "P4/mmm", "property": "Bader charges", "method": {"name": "r²SCAN, with Bader's analysis of the density", "program": "our DFT code", "known_error": "In our tests on over 100 crystals, our DFT code's and VASP's mean charges of an element differed by 0.01 e in the median, and by about 0.3 e at most, in perchlorates, where our DFT code's match a calculation with all the electrons."}, "notes": ["Sites are numbered by element in the order of the structure's list, and are given only where an element's atoms differ by 0.05 e or more.", "A Bader charge is not an oxidation state: in a salt it's usually smaller, and in an alloy it also counts how the atoms share the space.", "Our own script averages the atoms' charges, and gives any maximum of the density on a bond between two like atoms of a non-metal or metalloid to those atoms.", "Electrons between the atoms, as in an electride, count as an atom's unless the density has a maximum there."], "structure": {"cell": {"a": 4.263, "c": 7.666}, "sites": [["Ca", "1a", 0, 0, 0], ["Ga", "2h", 0.5, 0.5, 0.1598], ["Ga", "4i", 0, 0.5, 0.3402]], "relaxed_in": "r²SCAN", "starting_structure": "a calculated one, made by putting other elements into a structure from the Materials Project or the Crystallography Open Database and relaxing it with the learned potential PET-OMat"}, "values": {"mean_charges_e": {"Ca": 1.38, "Ga": -0.23}, "charges_of_unlike_sites_e": {"Ga1": -0.49, "Ga2": -0.1}, "mean_basin_volumes_Å3": {"Ca": 14.5, "Ga": 20.8}}, "ground_state": {"method": "r²SCAN", "program": "our DFT code", "energy_above_hull_meV_per_atom": 14, "magnetic_order": "none"}, "notes_on_the_results": {"notes": ["The remaining notes are on the crystal's structure and ground state.", "The crystal's relaxation began in space group P4/nbm with 14 atoms in the primitive cell, and ended within 0.03 Å of the higher symmetry of space group P4/mmm."]}, "run_times": {"this_property": ["Our DFT code, r²SCAN single point with Bader charges (7 atoms, 640 k-points): 12 s on 4 vCPUs (AMD EPYC)."]}}